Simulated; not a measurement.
{"formula": "MgAl2S4", "space_group": "Pnma", "property": "spin–orbit splittings at the band edges", "method": {"name": "r²SCAN with spin–orbit coupling", "program": "our DFT code", "known_error": "In our tests on 11 semiconductors with no atom heavier than tellurium, r²SCAN's split-off energies were typically 5% under the measured ones (in Carrier and Wei, arXiv:cond-mat/0403409), while its gaps are usually too narrow, and its spin splittings have had only one test against measurement (Sakano et al., arXiv:1205.3005)."}, "notes": ["The bands, and so the gap, were made self-consistent with spin–orbit coupling, with no atom moved.", "The crystal has an inversion, which with time reversal keeps every level twofold, so no band's spins are split.", "Coordinates of k are in the reciprocal axes of the conventional cell.", "The remaining notes are on the crystal's structure and ground state.", "The gap in r²SCAN is typically 20 to 30% too narrow, by our tests."], "caution": "The crystal's structure or ground state is in some doubt; see the notes after the results.", "values": {"r²SCAN_gap_without_the_coupling_eV": 3.53, "r²SCAN_gap_with_the_coupling_eV": 3.52, "valence_top_at": "near k = (0.04, 0.15, 0)", "conduction_bottom_at": "near k = (0, 0.23, 0)", "valence_spin_splitting_meV": 0, "valence_spin_splitting_coefficient_α_eV_Å": 0, "conduction_spin_splitting_meV": 0, "conduction_spin_splitting_coefficient_α_eV_Å": 0}, "measured": ["Measured: band gap 4.14 eV (single crystal, 300 K, optical energy gap).", "Measured: optical gap 4.33 eV (at 13 K, by optical absorption, on a single crystal)."], "structure": {"cell": {"a": 12.549, "b": 7.232, "c": 5.926}, "sites": [["Mg", "4c", 0.2344, 0.25, 0.4975], ["Al", "4a", 0, 0, 0], ["Al", "4c", 0.4147, 0.25, 0.9099], ["S", "4c", 0.0738, 0.25, 0.7711], ["S", "4c", 0.4159, 0.25, 0.2866], ["S", "8d", 0.1581, 0.5047, 0.2393]], "relaxed_in": "r²SCAN", "starting_structure": "a measured one from the Crystallography Open Database"}, "ground_state": {"method": "r²SCAN", "program": "our DFT code", "energy_above_hull_meV_per_atom": 0, "magnetic_order": "none"}, "notes_on_the_results": {"notes": ["Without the coupling, neither edge is a threefold level that lies clear of the other bands, so no split-off energy is given.", "The remaining notes are on the crystal's structure and ground state.", "Only estimates put some other structures of this formula higher, so one may still be lower. They rest on stored DFT results in ABINIT's r²SCAN, shifted by a fit to the scale of our DFT code's r²SCAN. Only the shift depends on structures that a learned potential relaxed."]}, "run_times": {"this_property": ["Our DFT code, r²SCAN+SOC single point with band energies (28 atoms, 16 k-points, with a search for the band edges): 9.4 min on 16 vCPUs (AMD EPYC)."]}}